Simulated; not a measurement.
{"formula": "TbO2", "space_group": "Fm-3m", "property": "cell", "units": {"volume": "Å³ per atom", "a": "Å"}, "notes": ["A calculated cell leaves out zero-point and thermal expansion, unless its method names them.", "The starting structure is a calculated one from the Materials Project, with 3 atoms in the primitive cell.", "Its ground states have the 4f electrons of Tb in the valence, without multiplets, so a moment is a spin moment alone.", "The ground states with a U are in r²SCAN+U (U = 5 eV on Tb), LDA+U (U = 5 eV on Tb), PBE+U (U = 5 eV on Tb) and PBEsol+U (U = 5 eV on Tb).", "Each ground state has the lowest of a few collinear magnetic orders, which needn't be the real crystal's.", "A method without structure_from relaxed the crystal itself. Its time sums all of its runs on this crystal, with any search of magnetic orders. A method with structure_from starts from that ground state, whose runs its time leaves out, and so does one with relaxed_again_from, which then relaxes the crystal by its own method. Runs on elements and free atoms, which many crystals share, are mostly left out too. Machines differ, so like runs' times can differ severalfold. K-points are counted before symmetry."], "calculated": {"the local density approximation": [{"method": "LDA", "program": "dft", "values": {"volume": 11.71, "a": 5.198}, "magnetic_order": "antiferromagnetic", "vCPU_hours": 0.15, "longest_run": "LDA relaxation (6 atoms, 256 k-points, spin-polarised, 5 steps): 26 s on 4 vCPUs (Intel Xeon)"}], "GGAs": [{"method": "BLYP", "program": "dft", "values": {"volume": 13.0, "a": 5.384}, "magnetic_order": "antiferromagnetic", "vCPU_hours": 0.17, "longest_run": "BLYP relaxation (6 atoms, 512 k-points, spin-polarised, 6 steps): 24 s on 4 vCPUs (AMD EPYC)"}, {"method": "PBE", "program": "dft", "values": {"volume": 12.54, "a": 5.318}, "magnetic_order": "antiferromagnetic", "vCPU_hours": 0.18, "longest_run": "PBE relaxation (6 atoms, 500 k-points, spin-polarised, 5 steps): 25 s on 4 vCPUs (Intel Xeon)"}, {"method": "PBEsol", "program": "dft", "values": {"volume": 12.03, "a": 5.246}, "magnetic_order": "antiferromagnetic", "vCPU_hours": 0.15, "longest_run": "PBEsol relaxation (6 atoms, 500 k-points, spin-polarised, 5 steps): 26 s on 4 vCPUs (Intel Xeon)"}, {"method": "revPBE", "program": "dft", "values": {"volume": 12.79, "a": 5.354}, "magnetic_order": "antiferromagnetic", "vCPU_hours": 0.15, "longest_run": "revPBE relaxation (6 atoms, 500 k-points, spin-polarised, 5 steps): 25 s on 4 vCPUs (Intel Xeon)"}, {"method": "RPBE", "program": "dft", "values": {"volume": 12.88, "a": 5.367}, "magnetic_order": "antiferromagnetic", "vCPU_hours": 0.18, "longest_run": "RPBE relaxation (6 atoms, 500 k-points, spin-polarised, 7 steps): 41 s on 4 vCPUs (Intel Xeon)"}], "meta-GGAs": [{"method": "r²SCAN", "program": "dft", "values": {"volume": 12.16, "a": 5.265}, "magnetic_order": "antiferromagnetic", "vCPU_hours": 0.2, "longest_run": "r²SCAN relaxation (3 atoms, 432 k-points, spin-polarised, 8 steps): 23 s on 4 vCPUs (Intel Xeon)"}, {"method": "r²SCAN+rVV10", "program": "dft", "values": {"volume": 12.05, "a": 5.249}, "magnetic_order": "antiferromagnetic", "vCPU_hours": 0.24, "longest_run": "r²SCAN+rVV10 relaxation (3 atoms, 432 k-points, spin-polarised, 8 steps): 34 s on 4 vCPUs (Intel Xeon)"}], "functionals with a Hubbard U": [{"method": "LDA+U", "program": "dft", "values": {"volume": 11.72, "a": 5.201}, "magnetic_order": "antiferromagnetic", "vCPU_hours": 0.36, "longest_run": "LDA+U relaxation (3 atoms, 18×18×18 k-mesh, spin-polarised, 8 steps): 80 s on 4 vCPUs (Intel Xeon)"}, {"method": "PBE+U", "program": "dft", "values": {"volume": 13.08, "a": 5.394}, "magnetic_order": "antiferromagnetic", "vCPU_hours": 0.47, "longest_run": "PBE+U relaxation (3 atoms, 17×17×17 k-mesh, spin-polarised, 3 steps): 29 s on 4 vCPUs (Intel Xeon)", "notes_on_the_results": {"notes": ["By its 4f occupations, its ground state is partly or mostly Tb³⁺ with holes in the O bands, and not the Tb⁴⁺ that the formula implies."]}}, {"method": "PBEsol+U", "program": "dft", "values": {"volume": 12.16, "a": 5.265}, "magnetic_order": "antiferromagnetic", "vCPU_hours": 0.49, "longest_run": "PBEsol+U relaxation (6 atoms, 500 k-points, spin-polarised, 6 steps): 46 s on 4 vCPUs (Intel Xeon)", "notes_on_the_results": {"notes": ["By its 4f occupations, its ground state is partly or mostly Tb³⁺ with holes in the O bands, and not the Tb⁴⁺ that the formula implies."]}}, {"method": "r²SCAN+U", "program": "dft", "values": {"volume": 12.13, "a": 5.26}, "magnetic_order": "antiferromagnetic", "vCPU_hours": 0.36, "longest_run": "r²SCAN+U relaxation (3 atoms, 1,024 k-points, spin-polarised, 8 steps): 43 s on 4 vCPUs (Intel Xeon)"}], "hybrid functionals": [{"method": "B3LYP", "program": "dft", "values": {"volume": 12.28, "a": 5.282}, "magnetic_order": "antiferromagnetic", "vCPU_hours": 1.1, "longest_run": "B3LYP single point with band energies (6 atoms, 108 k-points, bands at 5 k-points, spin-polarised): 50 s on 16 vCPUs (AMD EPYC)"}, {"method": "HSE06", "program": "dft", "values": {"volume": 11.83, "a": 5.217}, "magnetic_order": "antiferromagnetic", "vCPU_hours": 1.3, "longest_run": "HSE06 relaxation (6 atoms, 64 k-points, spin-polarised, 5 steps): 83 s on 16 vCPUs (Intel Xeon)"}, {"method": "HSEsol", "program": "dft", "values": {"volume": 11.56, "a": 5.177}, "magnetic_order": "antiferromagnetic", "vCPU_hours": 1.1, "longest_run": "HSEsol relaxation (6 atoms, 64 k-points, spin-polarised, 5 steps): 49 s on 16 vCPUs (AMD EPYC)"}, {"method": "PBE0", "program": "dft", "values": {"volume": 11.84, "a": 5.217}, "magnetic_order": "antiferromagnetic", "vCPU_hours": 1.4, "longest_run": "PBE0 single point (6 atoms, 64 k-points, spin-polarised): 61 s on 16 vCPUs (Intel Xeon)"}, {"method": "r²SCAN0", "program": "dft", "values": {"volume": 11.7, "a": 5.198}, "magnetic_order": "ferromagnetic, undecided", "vCPU_hours": 1.0, "longest_run": "r²SCAN0 relaxation (6 atoms, 64 k-points, spin-polarised, 5 steps): 63 s on 16 vCPUs (AMD EPYC)", "notes_on_the_results": {"notes": ["Its ground state has parallel spins. With opposed ones, which lie within 1 meV per Tb, its gap is about 0.5 eV wider."]}}, {"method": "r²SCANh", "program": "dft", "values": {"volume": 11.94, "a": 5.232}, "magnetic_order": "antiferromagnetic", "vCPU_hours": 1.2, "longest_run": "r²SCANh relaxation (6 atoms, 64 k-points, spin-polarised, 4 steps): 63 s on 16 vCPUs (Intel Xeon)"}]}}